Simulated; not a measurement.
{"formula": "ZrCoRuSn", "space_group": "F-43m", "property": "altermagnetism and spin splitting", "method": {"name": "r²SCAN", "program": "dft", "known_error": "Its classing of a given order agreed with a second analysis for all 137 antiferromagnets in our tests, so it is as sure as the calculated order and structure."}, "notes": ["The values leave out spin–orbit coupling.", "The remaining notes are on the crystal's structure and ground state.", "r²SCAN puts the magnetic metals Cr, Fe and Co too low in energy beside many of their compounds, so one that has been made can seem unstable, most of all where that element is among its competing phases.", "r²SCAN can give a metal moments that are too large, or that the real one lacks, and can choose the wrong order."], "values": {"is_altermagnet": false, "largest_spin_moment_within_a_sphere_μB": 1.47}, "structure": {"cell": {"a": 6.378}, "sites": [["Zr", "4a", 0, 0, 0], ["Co", "4c", 0.25, 0.25, 0.25], ["Ru", "4d", 0.75, 0.75, 0.75], ["Sn", "4b", 0.5, 0.5, 0.5]], "relaxed_in": "r²SCAN", "starting_structure": "a calculated one from the Open Quantum Materials Database"}, "ground_state": {"method": "r²SCAN", "program": "dft", "energy_above_hull_meV_per_atom": 64, "magnetic_order": "antiferromagnetic"}, "notes_on_the_results": {"notes": ["In the calculated order, spins are opposed in 2/3 of the Co–Co pairs at 4.51 Å and in none at 6.38 Å. The real crystal's pattern can be another.", "It isn't an altermagnet, since a translation takes one spin's atoms to the other's, which makes the two spins' bands the same at every k-point. None of the orders that were searched is one."]}}